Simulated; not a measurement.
{"formula": "Ca2LaPd", "space_group": "Cmcm", "property": "relaxed structure and formation energy", "method": {"name": "r²SCAN", "program": "dft", "known_error": "On alloys and other crystals with few anions or none in our tests, it missed measured formation enthalpies by 0.05 eV per atom and volumes by 1.5% on average. Its competing phases and elements may have used any of our builds. Put on one zero, their energies agreed within 0.13 meV per atom in nine of ten, but about one magnetic run in fifty ended in another state."}, "notes": ["A learned potential took the relaxation's first steps, and DFT finished it. No distortion of lower symmetry was looked for, except any that an order of spins or orbitals brings, so the crystal may be unstable against one.", "In our tests the cohesive energies of 22 transition metals missed by 0.4 eV per atom on average, and a compound carries its elements' errors in proportion.", "The states at the Fermi level are averaged over about 0.1 eV.", "The formation energy is relative to fcc Ca, double hcp La and fcc Pd (ferromagnetic in r²SCAN, unlike the real metal; the moments lower that metal by about 10 meV per Pd atom).", "Our list of phases has no other structure of this formula, so none was compared."], "caution": "Some of these results are doubtful; see the notes after them.", "values": {"formation_energy_eV_per_atom": -0.403, "energy_above_hull_meV_per_atom": 30, "cohesive_energy_eV_per_atom": 3.45, "band_gap_eV": 0.0, "states_at_fermi_level_per_eV_per_atom": 0.8, "unenhanced_sommerfeld_coefficient_mJ_per_K2_per_mol_of_atoms": 1.89, "density_g_per_cm3": 4.15, "volume_Å3_per_atom": 32.52, "magnetic_order": "antiferromagnetic", "kind_of_order_is_decided_in_this_method": true, "net_moment_μB_per_formula_unit": 0.0, "dimensions_of_bonding": 3, "is_polar": false, "nearest_neighbours_Å": {"La–Pd": 2.85, "Ca–Pd": 3.08}, "neighbours": {"Ca": "3 Pd (2 at 3.08 and 1 at 3.48 Å, the nearest two 80° apart), 6 Ca at 3.64 to 3.98 Å and 5 La (2 at 3.89, 2 at 3.97 and 1 at 3.98 Å)", "La": "2 Pd at 2.85 Å (88° apart), 10 Ca (4 at 3.89, 4 at 3.97 and 2 at 3.98 Å) and 2 La at 3.98 Å", "Pd": "2 La at 2.85 Å and 6 Ca (4 at 3.08 and 2 at 3.48 Å)"}, "shortest_distances_of_other_pairs_Å": {"Pd–Pd": 3.98}, "lowest_mixture_of_other_formulas": [{"formula": "Ca3Pd", "space_group": "Pnma", "share_of_atoms": 0.429, "formation_energy_eV_per_atom": -0.424, "structure_is_from": "the Materials Project"}, {"formula": "La7Pd3", "space_group": "P6_3mc", "share_of_atoms": 0.357, "formation_energy_eV_per_atom": -0.534, "structure_is_from": "the Materials Project"}, {"formula": "Ca5Pd", "space_group": "Pnma", "share_of_atoms": 0.214, "formation_energy_eV_per_atom": -0.283, "structure_is_by_analogy": true}], "energy_above_that_mixture_meV_per_atom": 30}, "structure": {"cell": {"a": 3.977, "b": 12.904, "c": 10.139}, "sites": [["Ca", "8f", 0, 0.1437, 0.0704], ["La", "4c", 0, 0.4179, 0.25], ["Pd", "4c", 0, 0.7592, 0.25]], "relaxed_in": "r²SCAN", "before_relaxation": {"source": "a calculated one from the Alexandria database", "space_group": "Cmcm", "cell": {"a": 4.013, "b": 12.794, "c": 10.051}, "sites": [["Ca", "8f", 0, 0.1429, 0.0678], ["La", "4c", 0, 0.4191, 0.25], ["Pd", "4c", 0, 0.7579, 0.25]]}}, "notes_on_the_results": {"notes": ["The hull is built from a list of measured and predicted phases of these elements, in the same method. Most of those were relaxed by a learned potential and then loosely by DFT, which in a few left the potential's cell as it was. Unlike the crystal, the competing phases and elements weren't searched for opposed orders of spins that no one atom holds, which could lower some of them.", "The relaxed crystal is itself among the listed phases, one built by analogy with a form of LaMg₂Pd.", "Each spin is spread over several atoms or lies between them. The spin density's absolute value adds up to 0.78 μB per formula unit, and the moments within atomic spheres, without their signs, to 0.12. The state that counts as parallel spins has a net moment of 0.58 μB per formula unit. DFT often gives a metal weak moments that the real one lacks, so this one's may not be real.", "In its magnetic order, a distortion strains the crystal by up to 0.3% and shifts atoms by up to 0.02 Å, which is averaged out in the structure that is given."]}, "run_times": {"relaxation_and_ground_state": ["The learned potential PET-MAD, first guess at the structure, which DFT may not use (8 atoms): 10 s on 4 vCPUs (AMD EPYC).", "r²SCAN single point, 7 runs (8 atoms): from 17 s (144 k-points, light settings) to 84 s (144 k-points, spin-polarised, light settings) on 4 vCPUs (AMD EPYC), summing to 5.1 min.", "r²SCAN single point, 3 runs (spin-polarised): from 22 s (16 atoms, 72 k-points, light settings) to 31 s (8 atoms, 432 k-points) on 16 vCPUs (AMD EPYC), summing to 77 s.", "r²SCAN relaxation, 2 runs (8 atoms): 17 s (432 k-points, 4 steps) and 31 s (160 k-points, spin-polarised, 5 steps) on 16 vCPUs (AMD EPYC).", "r²SCAN single point, 23 runs (spin-polarised): from 17 s (8 atoms, 81 k-points, light settings) to 9.4 min (16 atoms, 432 k-points) on 4 vCPUs (Intel Xeon), summing to 60 min.", "r²SCAN single point (16 atoms, 432 k-points, spin-polarised): 4.5 min on 16 vCPUs (Intel Xeon).", "r²SCAN relaxation (16 atoms, 216 k-points, spin-polarised, 4 steps): 3.6 min on 16 vCPUs (Intel Xeon).", "r²SCAN single point with band energies (16 atoms, 216 k-points, bands at 143 k-points, spin-polarised): 5.3 min on 16 vCPUs (Intel Xeon).", "Together these used 8.5 vCPU-hours."]}}